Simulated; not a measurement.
{"formula": "La2NiSnO6", "space_group": "P2_1/c", "property": "lattice thermal conductivity", "of": {"temperature_K": 600}, "method": {"name": "the phonons' Boltzmann equation with three-phonon, four-phonon and isotope scattering but none by spins, and wave-like tunnelling between branches, on forces from r²SCAN+U", "program": "The DFT code, phono3py 4.13 and FourPhonon 1.3, with our own scripts for the force constants", "known_error": "In our test of r²SCAN near 300 K on 7 crystals with such strongly damped phonons, it was typically a factor of 1.4 from the measured value, and mostly too low. None of those was a metal or a magnet, or held hydrogen."}, "notes": ["The crystal is taken as perfectly ordered, and any mixing of its elements on one kind of site, as in a solid solution, would usually lower the conductivity, and greatly if their masses differ widely.", "The conductivity is a mean over directions, for the perfect lattice as it is at 0 K, whether or not that survives to this temperature.", "The force constants were fitted to the forces in 36 randomly displaced supercells, with Born charges found by perturbation theory with PBEsol+U, on the crystal as relaxed in that, with a U of 6.2 eV on Ni.", "The strongest bonds set the cubic forces' share, which says little of a loosely held atom.", "The carriers' medians are weighted by the heat that each mode carries, and that of the free path needn't be the product of the other two. These medians follow whichever modes still carry the heat, so more scattering can raise them.", "Branches are counted from the lowest at each wavevector.", "The phonons' mesh has 405 wavevectors, and a listed mode's share of the heat is that of all its equivalent wavevectors together. The modes nearest Γ also stand for the longer waves that the mesh misses, so their shares, and those of the lowest frequencies, depend on the mesh.", "Tunnelling between branches is in the conductivity, and is left out of the shares of the heat and of the medians.", "The heat capacity and the diffusivity too are the vibrations' alone.", "Wavevectors q are in the reciprocal axes of the conventional cell.", "The values leave out spin–orbit coupling.", "The remaining notes are on the crystal's structure and ground state.", "In our tests on oxides of divalent Mn or Ni, the gap in r²SCAN with a U was mostly too narrow, by up to 1.8 eV.", "r²SCAN+U can choose the wrong magnetic order, or give one to a crystal that really has none."], "caution": "Some of these results are doubtful; see the notes after them.", "values": {"conductivity_W_per_m_K": 2.4, "conductivity_by_axis_W_per_m_K": {"a": 2.6, "b": 2.2, "c": 2.5}, "isotopically_pure_conductivity_W_per_m_K": 2.4, "conductivity_in_100_nm_grains_W_per_m_K": 2.0, "conductivity_by_axis_within_one_100_nm_grain_W_per_m_K": {"a": 2.1, "b": 1.8, "c": 2.0}, "frequency_below_which_heat_is_carried_in_100_nm_grains_cm-1": {"50%": 60, "90%": 222}, "percent_of_heat_by_the_lowest_three_branches_in_100_nm_grains": 69, "lattice_thermal_diffusivity_mm2_per_s": 0.81, "isochoric_heat_capacity_MJ_per_m3_K": 3.02, "heat_carriers": {"median_free_path_nm": 25, "median_speed_km_per_s": 2.9, "median_lifetime_ps": 7.3, "percent_of_heat_capacity_that_carries_half_the_heat": 0.35}, "frequency_below_which_heat_is_carried_cm-1": {"50%": 51, "90%": 177}, "percent_of_heat_by_frequency_cm-1": {"0 to 50": 49, "50 to 100": 33, "100 to 150": 5, "150 to 200": 5, "200 to 250": 2, "250 to 300": 1, "over 300": 5}, "percent_of_heat_by_branch": {"1": 22, "2": 27, "3": 27, "4": 2, "5": 2, "6": 1, "7 to 60": 18}, "modes_that_carry_the_most_heat": [{"branch": 3, "at": "q = (1/9, 0, −1/5)", "equivalent_wavevectors": 2, "frequency_cm-1": 45, "speed_km_per_s": 5.7, "lifetime_ps": 18, "percent_of_heat": 4.6}, {"branch": 3, "at": "q = (1/9, 0, 0)", "equivalent_wavevectors": 2, "frequency_cm-1": 48, "speed_km_per_s": 5.7, "lifetime_ps": 16, "percent_of_heat": 4.5}, {"branch": 3, "at": "q = (1/9, 1/9, 0)", "equivalent_wavevectors": 4, "frequency_cm-1": 60, "speed_km_per_s": 5.4, "lifetime_ps": 7.6, "percent_of_heat": 3.0}, {"branch": 2, "at": "q = (0, 1/9, 0)", "equivalent_wavevectors": 2, "frequency_cm-1": 23, "speed_km_per_s": 3.5, "lifetime_ps": 36, "percent_of_heat": 3.0}, {"branch": 3, "at": "q = (1/9, 1/9, −1/5)", "equivalent_wavevectors": 4, "frequency_cm-1": 58, "speed_km_per_s": 5.5, "lifetime_ps": 7.3, "percent_of_heat": 2.9}, {"branch": 3, "at": "q = (0, 1/9, 1/5)", "equivalent_wavevectors": 4, "frequency_cm-1": 61, "speed_km_per_s": 5.3, "lifetime_ps": 7.3, "percent_of_heat": 2.8}, {"branch": 3, "at": "q = (0, 1/9, 0)", "equivalent_wavevectors": 2, "frequency_cm-1": 35, "speed_km_per_s": 5.1, "lifetime_ps": 14, "percent_of_heat": 2.5}, {"branch": 1, "at": "q = (0, 0, 1/5)", "equivalent_wavevectors": 2, "frequency_cm-1": 26, "speed_km_per_s": 3.1, "lifetime_ps": 30, "percent_of_heat": 2.4}], "heat_capacity_weighted_anharmonic_linewidth_percent_of_frequency": 5.9, "cubic_forces_at_classical_thermal_displacements_percent_of_harmonic": 21, "four_phonon_percent_of_heat_carrying_phonons_scattering": 10, "tunnelling_percent_of_conductivity": 24}, "structure": {"cell": {"a": 5.632, "b": 5.738, "c": 9.773, "beta": 124.9}, "sites": [["La", "4e", 0.238, 0.0449, 0.7493], ["Ni", "2a", 0, 0, 0], ["Sn", "2d", 0.5, 0, 0.5], ["O", "4e", 0.1593, 0.2043, 0.4516], ["O", "4e", 0.2471, 0.7087, 0.4502], ["O", "4e", 0.3439, 0.0269, 0.2516]], "relaxed_in": "r²SCAN+U (U = 2.4 eV on Ni)", "starting_structure": "a calculated one from the Alexandria database"}, "ground_state": {"method": "r²SCAN+U", "program": "dft", "energy_above_hull_meV_per_atom": 4, "magnetic_order": "antiferromagnetic"}, "notes_on_the_results": {"notes": ["The forces are those of the antiferromagnetic state that was calculated, at 0 K. Its spins then have less symmetry than the crystal, so the fit averages the force constants over their domains, and misses the harmonic forces by 0.2%. Heat that the spins carry is left out, and so is their scattering of phonons. That scattering would lower the lattice's part, above all where the spins are disordered. In our test at 300 K, MnF₂, MnO and MnTe, and NiO and Fe₂O₃ with a U, came out at 0.7 to 1.4 times their measured conductivities, but Cr₂O₃ at 3.4 times.", "The conductivity would be 9% higher without four-phonon scattering, and unchanged in the relaxation-time approximation.", "Our own correction for the longest sound waves, which phono3py's mesh samples poorly, gives 14% of the conductivity.", "The grains' walls are taken to scatter every phonon. The conductivity in grains includes 0.58 W/(m K) of tunnelling, which was calculated again with the walls' scattering added to the modes' widths. The values by axis within one grain include tunnelling.", "Tunnelling isn't calculated again for the mean values without four-phonon scattering and with one isotope of each element, but is held at 0.58 W/(m K).", "By the fitted force constants, the lowest optical mode at Γ is 84 cm⁻¹, with 80% of its kinetic energy on La; and the lowest mode of the waves that double the cell, at q = (0, 0, 1/2), is 62 cm⁻¹, moving the atoms mostly along a, with 59% of its kinetic energy on La, 20% on Sn and 14% on O. A mode can be low because its atoms are heavy, so these shares needn't show which atom is held most loosely.", "At 600 K its phonons are strongly damped. Heat then also shifts their frequencies, which is left out, and can change the value by a third or more.", "A separate calculation of its harmonic spectrum, by frozen waves, found no imaginary mode at its own wavevectors."]}, "run_times": {"this_property": ["Drawing of randomly displaced supercells: 3 s on 4 vCPUs (Intel Xeon).", "r²SCAN+U single point, 40 runs (spin-polarised): from 34 s (120 atoms, 4 k-points) to 2.3 min (200 atoms, 4 k-points) on 16 vCPUs (AMD EPYC), summing to 55 min.", "PBEsol+U single point, 2 runs (40 atoms, spin-polarised): 17 s (16 k-points) and 42 s (96 k-points) on 16 vCPUs (AMD EPYC).", "PBEsol+U relaxation (40 atoms, 16 k-points, spin-polarised, 5 steps): 27 s on 16 vCPUs (AMD EPYC).", "PBEsol+U single point with band energies, 2 runs (40 atoms, 96 k-points, spin-polarised): 46 s (bands at 17 k-points) and 1.9 min (bands at 92 k-points) on 16 vCPUs (AMD EPYC).", "PBEsol+U DFPT permittivity and Born charges with their ground state (40 atoms, 16 k-points, further k-points of its own for the field's response, spin-polarised): 1.7 min on 16 vCPUs (AMD EPYC).", "phono3py and FourPhonon, phonon Boltzmann transport with three-phonon scattering and randomly sampled four-phonon processes, after a fit of force constants to given forces (20 atoms, 405 three-phonon q-points): 8.3 min on 16 vCPUs (AMD EPYC).", "Together these used 18 vCPU-hours."]}}